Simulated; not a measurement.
{"formula": "RaSrCu2O4", "space_group": "P4/mmm", "property": "Bader charges", "method": {"name": "r²SCAN+U (U = 3 eV on Cu), with Bader's analysis of the density", "program": "our DFT code", "known_error": "In our tests on over 100 crystals, our DFT code's and VASP's mean charges of an element differed by 0.01 e in the median, and by about 0.3 e at most, in perchlorates, where our DFT code's match a calculation with all the electrons."}, "notes": ["A Bader charge is not an oxidation state: in a salt it's usually smaller, and in an alloy it also counts how the atoms share the space.", "Our own script averages the atoms' charges, and gives any maximum of the density on a bond between two like atoms of a non-metal or metalloid to those atoms.", "The values leave out spin–orbit coupling.", "The remaining notes are on the crystal's structure and ground state.", "Nearly all the compounds of Ra from which the hull is built are copies of like elements' compounds, so a missing competing phase is likelier than usual.", "In our tests on ten oxides and oxychlorides of divalent Cu, the gap in r²SCAN with a U missed measured ones by 0.4 eV on average, and was from 1.0 too narrow to 0.4 too wide.", "r²SCAN+U can choose the wrong magnetic order, or give one to a crystal that really has none."], "caution": "The crystal's structure or ground state is in some doubt; see the notes after the results.", "values": {"mean_charges_e": {"Ra": 1.56, "Sr": 1.58, "Cu": 0.99, "O": -1.28}, "mean_basin_volumes_Å3": {"Ra": 25.7, "Sr": 15.3, "Cu": 12.4, "O": 12.8}}, "structure": {"cell": {"a": 3.966, "c": 7.431}, "sites": [["Ra", "1a", 0, 0, 0], ["Sr", "1b", 0, 0, 0.5], ["Cu", "2h", 0.5, 0.5, 0.2786], ["O", "4i", 0, 0.5, 0.2732]], "relaxed_in": "r²SCAN+U (U = 3 eV on Cu)", "starting_structure": "a guess, made by putting other elements into another crystal's structure, with its cell estimated from like compounds, by learned potentials and a fit to DFT's volumes"}, "ground_state": {"method": "r²SCAN+U", "program": "our DFT code", "energy_above_hull_meV_per_atom": 51, "magnetic_order": "antiferromagnetic"}, "notes_on_the_results": {"notes": ["The remaining notes are on the crystal's structure and ground state.", "In rougher runs, whose k-points may differ, another magnetic order lies only 1.5 meV per Cu above the one that is given, and has a gap in r²SCAN+U that is about 0.4 eV narrower."]}, "run_times": {"this_property": ["Our DFT code, r²SCAN+U single point with Bader charges (16 atoms, 200 k-points, spin-polarised): 90 s on 4 vCPUs (Intel Xeon)."]}}